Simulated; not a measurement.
{"formula": "Ba8Sr2Zn", "space_group": "Immm", "property": "magnetic moments under pressure", "method": {"name": "r²SCAN, from cells of slightly less and more volume with the shape and atoms relaxed, at 0 K", "program": "dft", "known_error": "In our tests of r²SCAN on three strongly magnetic metals, the net moment's fall with pressure was within 12% of the measured one in two of them, but three times too small in YFe₂, and in 29 crystals whose d ln m/d ln V was 1 or more, another meta-GGA found no magnetic order in half, and typically differed by a factor of two in the rest."}, "notes": ["The remaining notes are on the crystal's structure and ground state.", "r²SCAN can give a metal moments that are too large, or that the real one lacks, and can choose the wrong order."], "caution": "The crystal's structure or ground state is in some doubt; see the notes after the results.", "values": {"log_moment_slope_with_log_volume": -0.08, "hydrostatic_bulk_modulus_GPa": 9.4}, "structure": {"cell": {"a": 6.909, "b": 8.809, "c": 21.39}, "sites": [["Ba", "4g", 0, 0.2344, 0], ["Ba", "4i", 0, 0, 0.1945], ["Ba", "8l", 0, 0.2515, 0.3801], ["Sr", "4j", 0.5, 0, 0.3085], ["Zn", "2b", 0, 0.5, 0.5]], "relaxed_in": "r²SCAN", "starting_structure": "a calculated one from the Alexandria database"}, "ground_state": {"method": "r²SCAN", "program": "dft", "energy_above_hull_meV_per_atom": 36, "magnetic_order": "ferromagnetic", "kind_of_order_is_decided_in_this_method": false}, "notes_on_the_results": {"notes": ["With 2% less and more volume (steps of 0.02 in ln V), and the shape and atoms relaxed, in the same magnetic order, the pressure changes by +0.19 and −0.18 GPa, which is a bulk modulus of 9.4 GPa. Each 1% of volume changes a by 0.43%, b by 0.33% and c by 0.24%.", "The integral of the spin density's size, which is 0.60 μB per atom, changes by +0.12% when squeezed and by −0.19% when stretched, so d ln m/d ln V is −0.08. The net moment changes by +0.002 and −0.001 μB per formula unit.", "The remaining notes are on the crystal's structure and ground state.", "The crystal's relaxation began in space group C2/m with 11 atoms in the primitive cell, and ended within 0.03 Å of the higher symmetry of space group Immm.", "The magnetic order is undecided, since no order with opposed spins was tried."]}, "run_times": {"this_property": ["r²SCAN relaxation in a fixed cell, 9 runs (11 atoms, 144 k-points, spin-polarised): from 48 s (1 step) to 3.2 min (3 steps) on 16 vCPUs, summing to 14 min."]}}